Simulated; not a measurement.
{"step": "IrCl3* + SiI3* → IrCl2* + SiClI3*", "face": "IrSi(011)", "about": "Part of a network of reactions for the thermal atomic layer deposition of IrSi on itself. The slab was cut from the crystal at rev-vdW-DF2's lattice (a = 5.556, b = 3.295, c = 6.265 Å), and is 7.4 Å thick, with its lowest 50% of atoms held and Si outermost. In rev-vdW-DF2 it had the lowest surface energy, by only 1 to 3%, of 38 endings of 9 low-index faces that aren't polar, each in its smallest cell, at chemical potentials midway between those of the film's equilibria with its two neighbouring solids. In rev-vdW-DF2's tests of this slab with Cl, CO and an adatom, a finer k-mesh than the energies' moved an energy of adsorption by up to 0.03 eV (1.6%), and more held layers by 0.07 eV (4.1%), where the percentages are of those energies' mean size.", "method": "Plane-wave PAW DFT in our DFT code. rev-vdW-DF2 made the structures and vibrations, from starts that learned potentials proposed, and r²SCAN+rVV10, optB88-vdW and RPBE are single points on those structures. optB88-vdW is close kin to rev-vdW-DF2, so their agreement shows little, and RPBE has no dispersion, so it binds large fragments too weakly. A star marks what is adsorbed. Each fragment is alone in its cell on a clean face, where a film that grows is crowded and rough. Energies are electronic, with no zero-point energy unless they say so. The slab is Ir48Si48, with its lowest 48 atoms held, in a cell of 1.57 nm² by 25 Å, with a dipole correction. Its k-mesh is 2×2 shifted for structures and 2×2 shifted for energies, which are extrapolated from a Gaussian smearing of 0.2 eV. Each energy had a search for lower electronic states. rev-vdW-DF2's also tested for a magnet, and the other methods have spin only where it found one. Wavenumbers are with the slab held still, so by the reduced mass the stretch of a bond to one of its atoms is too low, by up to about half where that atom is much the lighter. Reactants and products are each at their lowest found, and apart, from runs that aren't among those timed here. For a metal complex that any cycle doses, a whole silane, H2, O2, O3 and N2O, that is only among the forms in which it lands from the gas. Atoms count as bonded within 1.22 times the sum of their covalent radii plus 0.1 Å, and hollows of different stacking aren't told apart.", "search": "The learned potential PET-MAD began 18 scans and 40 guesses with the bonds half made, and refined the lowest, which it also tried at 24 other places. Another learned potential climbed from 32 copies of the lowest tops. A second search began from a low pose of IrCl3* that DFT had relaxed. DFT tried 2 of the lowest paths, and a lower one may exist. Moves between sites and conformers are taken to be faster than the step. One calculator jumped between all these structures, which is the likely cause of any warning on its trajectory's energy.", "known_errors": ["Against 15 barriers of small molecules on Ru, Rh, Ir and NiAl, derived from measurements (three are those of functionals that match molecular beams, one of them RPBE), the mean absolute error was 0.41 eV (46% of the mean size) in rev-vdW-DF2, 0.50 (55%) in r²SCAN+rVV10, 0.35 (39%) in optB88-vdW and 0.16 (18%) in RPBE. On average rev-vdW-DF2 put the 7 from the gas 0.56 eV (77%) too low, the 5 splittings on the surface 0.29 eV (31%) too low and the 3 recombinations 0.28 eV (22%) too high. In rev-vdW-DF2, 29 differences between them of over 0.2 eV (0.87 on average) were 58% off, and 86% had the right sign. So rev-vdW-DF2 missed our pass mark (0.2 eV and 25%, with differences under 50% off and 85% right in sign). RPBE met it. Trends between faces are barely tested. No measured case had a halogen, a precursor or a large ligand, or was on Mo or a silicide.", "In all 26 whole reactions that were checked against tabulated enthalpies (of metal halides, carbonyls and RuO₄), all four methods put the way from the gaseous precursor to the film too far uphill, by a mean 1.6 to 1.9 eV a molecule (47% to 57% of the mean size). Their spread doesn't show this error, and how it's shared among the steps is unknown.", "A random 162 steps were searched again on PET-MAD alone, about three times as hard and from another seed. In rev-vdW-DF2 its top was over 0.1 eV lower (about 14% of a typical barrier) in 24, and that much higher in 11. Only 10 of the lower ones were converged saddles that lead to the products, and those were at most 0.5 eV lower.", "As a test of the program alone, VASP made r²SCAN+rVV10 single points on the same structures for 1099 steps of smaller fragments without spin. Its barriers differed from our DFT code's by a mean 0.004 eV (0.6% of their mean size), and by at most 0.03."], "outcome": "The top is a saddle that was converged on DFT's forces, with a negative curvature along its mode. DFT relaxations from its two sides gave the structures before and after it. Those could stop at 0.05 eV/Å, so either may be a shelf and no true minimum.", "reaction_energy_eV": {"rev-vdW-DF2": 0.84, "r²SCAN+rVV10": 1.02, "optB88-vdW": 0.81, "RPBE": 0.6, "range": "0.42 eV, 51% of their mean size (0.21 eV without RPBE)", "signs": "agree"}, "in_rev-vdW-DF2": {"apart": {"IrCl3*": "Ir to 2 Ir and 2 Si; Cl to 1 Si; Cl to 1 Ir", "SiI3*": "I to 1 Si (×2); Si to 1 Ir", "IrCl2*": "Ir to 4 Ir and 2 Si; Cl to 1 Si (×2)", "SiClI3*": "I to 1 Si; I to 1 Ir"}, "along_the_path": {"before": {"eV_against_the_top_on_the_structures_mesh": -0.4, "parting_Ir1–Cl4_Å": 2.42, "forming_Cl4–Si6_Å": 3.39, "bonded": "Ir to 2 Ir and 2 Si; Cl to 1 Ir (×2); Si to 1 Si; I to 1 Ir; I to 1 Si"}, "top": {"eV_against_the_top_on_the_structures_mesh": 0.0, "parting_Ir1–Cl4_Å": 2.95, "forming_Cl4–Si6_Å": 2.49, "bonded": "Ir to 2 Ir and 2 Si; Cl to 1 Ir; Si to 1 Si; I to 1 Ir; I to 1 Si"}, "after": {"eV_against_the_top_on_the_structures_mesh": -0.99, "parting_Ir1–Cl4_Å": 3.88, "forming_Cl4–Si6_Å": 2.05, "bonded": "Ir to 2 Ir and 2 Si; Si to 1 Si; I to 2 Ir and 1 Si; I to 1 Si"}}, "at_the_top": {"bonds_to_the_slab_Å": {"Ir1–Si(s)": [2.38, 2.38], "Ir1–Ir(s)": [2.81, 2.87], "Cl4–Ir(s)": [2.6], "Si6–Si(s)": [2.37], "I7–Ir(s)": [2.83], "I8–Si(s)": [2.74]}, "own_bonds_Å": {"Ir1–Cl2": 2.25, "Ir1–Cl3": 2.32, "Cl4–Si6": 2.49, "I5–Si6": 2.45, "Si6–I7": 2.9, "Si6–I8": 2.66}, "bader_charge_e": -1.35, "bader_charges_e": {"Ir1": -0.12, "Cl2": -0.38, "Cl3": -0.35, "Cl4": -0.51, "I5": -0.38, "Si6": 0.89, "I7": -0.23, "I8": -0.27}, "work_function_eV": {"clean": 4.95, "with_it": 5.26}, "d_band_centre_of_the_bonded_atoms_when_clean_eV": -2.13, "largest_move_of_a_slab_atom_Å": 0.18, "wavenumbers_cm-1": "134i 21 29 31 35 47 52 62 65 68 73 81 96 102 108 113 125 139 144 195 286 295 352 413", "structure_Å": "Ir1 0.00 0.00 1.65; Cl2 0.60 0.11 3.82; Cl3 -2.14 0.73 2.19; Cl4 2.38 -1.73 1.78; I5 4.65 -0.64 4.56; Si6 4.80 -1.77 2.38; I7 7.69 -1.95 2.17; I8 4.47 -4.39 2.75; Ir(s) 1.02 -0.40 -1.00; Ir(s) -1.56 0.64 -0.59; Si(s) 0.48 1.77 0.13; Si(s) -0.82 -1.62 0.11; Ir(s) 3.10 -2.40 -0.63; Si(s) 5.12 -1.20 0.10; Ir(s) 7.47 -0.92 -0.46; Si(s) 3.89 -4.59 0.08"}}, "notes": ["SiClI3* is taken as it lands from the gas, with no full bond from its Si to the slab. A form with one may be much lower, and may be the one in which it lands on another face.", "Past the top further bonds part, to give IrCl2* + SiClI2* + I*, so the path doesn't end at the equation's products, and any backward rate follows only from detailed balance."], "notes_on_the_results": {"doubts": ["IrCl3* is 0.27 eV higher in rev-vdW-DF2 in the lowest pose found with no bond past the usual limit."]}, "run_times": ["a search for a fragment's poses with the learned potential PET-MAD (100 atoms): 922 s on 16 vCPUs (AMD EPYC).", "a search for a step's saddles with the learned potential PET-MAD, 2 runs (104 atoms): 2,005 to 5,598 s each on 16 vCPUs (Intel Xeon).", "rev-vdW-DF2 search for a saddle and its ends in our DFT code, with the learned potential PET-MAD choosing the steps, 3 runs (104 atoms): 4,992 to 13,301 s each on 16 vCPUs (AMD EPYC, Intel Xeon).", "rev-vdW-DF2 relaxation of a slab in our DFT code (96 atoms): 55 s on 16 vCPUs (AMD EPYC).", "rev-vdW-DF2 single point on a slab in our DFT code, with a search for lower electronic states, 3 runs (96 to 104 atoms): 29 to 294 s each on 16 vCPUs (AMD EPYC).", "r²SCAN+rVV10 single point on a slab in our DFT code, with a search for lower electronic states, 2 runs (96 to 104 atoms): 116 to 154 s each on 16 vCPUs (AMD EPYC).", "optB88-vdW single point on a slab in our DFT code, with a search for lower electronic states, 2 runs (96 to 104 atoms): 31 to 65 s each on 16 vCPUs (AMD EPYC, Intel Xeon).", "RPBE single point on a slab in our DFT code, with a search for lower electronic states, 2 runs (96 to 104 atoms): 21 to 48 s each on 16 vCPUs (AMD EPYC).", "searches for saddles and their ends with a learned potential, and not DFT (104 atoms): 26 s on one shared H100.", "rev-vdW-DF2 force constants of an adsorbate by finite differences in our DFT code, 2 runs (104 atoms): 666 to 1,768 s each on 16 vCPUs (Intel Xeon)."]}